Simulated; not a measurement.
{"formula": "Ag5PTe2S4", "space_group": "Amm2", "property": "Seebeck coefficient against doping and temperature", "of": {"carriers": "holes"}, "method": {"name": "Boltzmann equation at a constant relaxation time, on r²SCAN's bands with spin–orbit coupling", "program": "The DFT code and BoltzTraP2 26.3.1", "known_error": "In our tests on six undoped semimetals at 300 K, it had the wrong sign in four, and missed the measured coefficients by 9 to 177 μV/K. In later tests with the DFT code on ScAs and WSi₂, whose bands overlap by over 1 eV, it had the right signs, and missed their small coefficients by up to 7 μV/K. In our tests on 18 doped crystals with gaps under 1 eV in r²SCAN, it missed 76 measured coefficients by 24 μV/K in the median, and nine in ten by under 100. Our checks add no k-points between the lines that a note describes, so a value can occasionally be off by several times what they show, above all where many bands cross near an edge, as in a supercell."}, "notes": ["Each mass is that of one parabolic band with as many holes and the same conductivity or Seebeck coefficient. Those are of the holes alone, and count the undoped crystal's own among them.", "While one sign of carrier conducts, the coefficient depends on how the relaxation time changes with energy, and not on its length. The second set of values has scattering in proportion to the density of states, which in doped crystals missed measurements by more, nearly always falling short, and sometimes had the wrong sign. Among undoped semimetals it had the measured sign in CoSi, NbP, NbAs, TaAs and ScAs, but on r²SCAN's bands not in Fe₂VAl.", "Doping only moves the Fermi level in the static crystal's bands, which is crude at 10²¹ per cm³. Phonon drag and polarons are left out, and whether the crystal can be so doped or so heated isn't calculated.", "The remaining notes are on the crystal's structure and ground state.", "r²SCAN puts Cu's and Ag's filled d levels too high, so such a compound's gap is typically 0.6 to 1.1 eV too narrow, and can close."], "caution": "Some of these results are doubtful; see the notes after them.", "structure": {"cell": {"a": 8.122, "b": 11.339, "c": 6.024}, "sites": [["Ag", "2a", 0, 0, 0], ["Ag", "8f", 0.2972, 0.1884, 0.4881], ["P", "2b", 0.5, 0, 0.0679], ["Te", "4d", 0, 0.205, 0.7283], ["S", "4c", 0.289, 0, 0.2592], ["S", "4e", 0.5, 0.1476, 0.8657]], "relaxed_in": "r²SCAN", "starting_structure": "a calculated one from the Alexandria database"}, "values": {"net_doping_per_cm3": [1e+18, 1e+19, 1e+20, 1e+21], "seebeck_coefficient_microvolt_per_K": {"300 K": [-133, -130, 28, 84], "600 K": [-92, -89, -39, 110], "900 K": [-60, -58, -39, 97]}, "seebeck_coefficient_with_scattering_by_density_of_states_microvolt_per_K": {"300 K": [-96, -95, -36, 59], "600 K": [-115, -115, -109, 41], "900 K": [-113, -114, -115, -15]}, "seebeck_coefficient_by_axis_microvolt_per_K": {"a": {"300 K": [158, 154, 131, 85], "600 K": [261, 259, 236, 124], "900 K": [275, 273, 256, 148]}, "b": {"300 K": [-28, -16, 70, 63], "600 K": [-17, -12, 41, 94], "900 K": [-8, -5, 21, 105]}, "c": {"300 K": [-146, -145, 10, 86], "600 K": [-104, -101, -57, 110], "900 K": [-71, -70, -53, 91]}}, "conductivity_over_relaxation_time_1e18_per_ohm_m_s": {"300 K": [11, 10, 6.8, 51], "600 K": [23, 23, 19, 48], "900 K": [37, 37, 34, 48]}, "conductivity_over_relaxation_time_by_axis_1e18_per_ohm_m_s": {"a": {"300 K": [0.63, 0.7, 1.7, 14], "600 K": [1.4, 1.5, 2.3, 14], "900 K": [2.5, 2.5, 3.2, 13]}, "b": {"300 K": [2.0, 2.0, 2.6, 11], "600 K": [3.8, 3.8, 3.8, 11], "900 K": [5.8, 5.7, 5.7, 10]}, "c": {"300 K": [32, 29, 16, 130], "600 K": [65, 63, 52, 120], "900 K": [100, 100, 93, 120]}}, "undoped_seebeck_coefficient_microvolt_per_K": {"300 K": -134, "600 K": -92, "900 K": -60}, "undoped_seebeck_coefficient_with_scattering_by_density_of_states_microvolt_per_K": {"300 K": -97, "600 K": -115, "900 K": -113}, "undoped_seebeck_coefficient_by_axis_microvolt_per_K": {"a": {"300 K": 159, "600 K": 262, "900 K": 275}, "b": {"300 K": -30, "600 K": -18, "900 K": -8}, "c": {"300 K": -146, "600 K": -104, "900 K": -71}}, "undoped_conductivity_over_relaxation_time_1e18_per_ohm_m_s": {"300 K": 12, "600 K": 23, "900 K": 37}, "undoped_conductivity_over_relaxation_time_by_axis_1e18_per_ohm_m_s": {"a": {"300 K": 0.62, "600 K": 1.4, "900 K": 2.5}, "b": {"300 K": 2.0, "600 K": 3.8, "900 K": 5.8}, "c": {"300 K": 32, "600 K": 65, "900 K": 100}}, "undoped_carriers_of_each_sign_per_cm3": {"300 K": 3.5e+19, "600 K": 9.3e+19, "900 K": 1.8e+20}, "fermi_level_below_the_valence_band_top_eV": {"300 K": [0.05, 0.05, 0.1, 0.24], "600 K": [0.04, 0.05, 0.08, 0.22], "900 K": [0.02, 0.03, 0.05, 0.2]}, "conductivity_mass_in_electron_masses": {"300 K": [0.52, 0.52, 0.56, 0.55], "600 K": [0.57, 0.57, 0.57, 0.6], "900 K": [0.62, 0.62, 0.62, 0.66]}, "seebeck_mass_in_electron_masses": {"300 K": [0.8, 0.82, 1.2, 2.9], "600 K": [1.9, 1.9, 2.0, 2.3], "900 K": [2.0, 2.0, 2.0, 1.9]}, "highest_power_factor_over_relaxation_time_1e10_W_per_m_K2_s": {"300 K": 42, "600 K": 58, "900 K": 45}, "doping_at_that_power_factor_per_cm3": {"300 K": 6e+20, "600 K": 1e+21, "900 K": 1e+21}, "seebeck_coefficient_at_that_power_factor_microvolt_per_K": {"300 K": 114, "600 K": 112, "900 K": 97}, "overlap_of_these_bands_eV": 0.06}, "ground_state": {"method": "r²SCAN", "program": "dft", "energy_above_hull_meV_per_atom": 61, "magnetic_order": "none"}, "notes_on_the_results": {"notes": ["The undoped crystal's own electrons and holes change the coefficient by 10 μV/K or more up to 10²⁰ per cm³ at 300 K, up to 10²¹ at 600 K and up to 10²¹ at 900 K, and the second set's often at heavier doping and lower temperature too. Those values, of which some even have their sign reversed, hang on the overlap, and on giving electrons and holes the same relaxation time. r²SCAN can close a real gap. HSE06 gives these bands a gap of 0.16 eV.", "The bands have an overlap of 0.06 eV, against a gap or overlap of under 0.05 eV without spin–orbit coupling. A narrow gap or an overlap can change much with the method, and these results with it.", "Within 0.3 eV of their top, the valence bands have maxima at the zone-boundary point k = (0, 1, 0) (one valley), at a point near k = (0, 0, 0.19) (2 valleys, 0.18 eV lower), at a point near k = (0.33, 0.01, 0.46) (2 valleys, in one spin–orbit branch, 0.19 eV lower), at the zone-boundary point k = (0.5, 0.5, 0.5) (2 valleys, 0.19 eV lower) and further off at other points. Here k is in the reciprocal axes of the conventional cell. Valleys with a barrier of under 15 meV between them count as one. Where the coupling parts the spins, a valley that is named for a point may lie beside it. Where two bands cross, the interpolation can make the crossing look like a valley.", "The sums count the calculated bands' states within 1.2 eV of the band edges, with BoltzTraP2's limit on the Fermi function's argument (fd._FD_XMAX) set to 60. For the second set, our script finds the mean squared velocity at each energy in bins of 0.005 meV, on up to eight randomly shifted k-meshes.", "BoltzTraP2 interpolated the bands from 886 k-points that symmetry leaves distinct, and misses further points near the edges by about 2 meV. The crystal's lattice planes lie up to 8.1 Å apart, so each k-point near a band edge was put on a line of 16 across the zone, at right angles to those planes. As a check, the sums were repeated with lines of half as many, and with a Fourier series that is smoother from one line to the next, and on a coarser mesh of the interpolated bands, each time with other random shifts. That changes the given tables of Seebeck coefficients and conductivities by 2% or less, with a coefficient's size taken as at least 86 μV/K and at most 500.", "If the real crystal has a gap, even HSE06 may leave it too narrow or closed, since the structure was relaxed without one, which can move the bonds that set it.", "The undoped values hang on the overlap, and the coefficient above all on the assumption that electrons and holes have the same relaxation time.", "The values without an axis are for grains of all orientations side by side. It can conduct under 5% as well along a as it does at best, so the coefficient there is of little use, and a few carriers of the other sign can set it.", "The highest power factor is sought among the dopings of 10¹⁷ to 10²¹ per cm³ that give the coefficient the carriers' own sign, and leave the Fermi level within 0.5 eV of the overlap. At 900 K it is still rising at one of those limits. At 900 K its coefficient is under 100 μV/K in size, so the carriers' own conduction of heat would leave a poor thermoelectric.", "The remaining notes are on the crystal's structure and ground state.", "Started from a learned potential's guess instead, DFT relaxes the crystal into another form, with space group Amm2 and 23.53 Å³ per atom, which is 11 meV per atom lower, and which the energy above the hull doesn't count."]}, "run_times": {"this_property": ["r²SCAN+SOC single point with band energies, 5 runs (12 atoms, 72 k-points): from 37 s (bands at 134 k-points) to 3.3 min (bands at 239 k-points) on 16 vCPUs, summing to 8.2 min.", "r²SCAN+SOC single point with band energies, 2 runs (12 atoms, 72 k-points, bands at 128 k-points): 2.3 to 2.9 min each on 16 vCPUs (Intel Xeon).", "BoltzTraP2, band interpolation and Boltzmann transport, 4 runs (12 atoms, 12 bands): from 33 s to 70 s (both of those: 886 irreducible k-points) on 4 vCPUs (AMD EPYC), summing to 3.5 min.", "BoltzTraP2, band interpolation and search for valleys (12 atoms, 12 bands, 636 irreducible k-points): 15 s on 4 vCPUs (Intel Xeon).", "Together these used 3.8 vCPU-hours."]}}